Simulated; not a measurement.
{"formula": "Co2VIn", "space_group": "P4/mmm", "property": "Bader charges", "method": {"name": "r²SCAN, with Bader's analysis of the density", "program": "our DFT code", "known_error": "In our tests on over 100 crystals, our DFT code's and VASP's mean charges of an element differed by 0.01 e in the median, and by about 0.3 e at most, in perchlorates, where our DFT code's match a calculation with all the electrons."}, "notes": ["A Bader charge is not an oxidation state: in a salt it's usually smaller, and in an alloy it also counts how the atoms share the space.", "Our own script averages the atoms' charges, and gives any maximum of the density on a bond between two like atoms of a non-metal or metalloid to those atoms.", "Electrons between the atoms, as in an electride, count as an atom's unless the density has a maximum there.", "The remaining notes are on the crystal's structure and ground state.", "r²SCAN puts the magnetic metals Cr, Fe and Co too low in energy beside many of their compounds, so one that has been made can seem unstable, most of all where that element is among its competing phases.", "r²SCAN can give a metal moments that are too large, or that the real one lacks, and can choose the wrong order."], "structure": {"cell": {"a": 3, "c": 6.039}, "sites": [["Co", "2g", 0, 0, 0.2134], ["V", "1c", 0.5, 0.5, 0], ["In", "1d", 0.5, 0.5, 0.5]], "relaxed_in": "r²SCAN", "starting_structure": "a guess, made by putting other elements into a known structure and scaling its cell"}, "values": {"mean_charges_e": {"Co": -0.59, "V": 1.01, "In": 0.17}, "mean_basin_volumes_Å3": {"Co": 13.8, "V": 10.0, "In": 16.8}}, "ground_state": {"method": "r²SCAN", "program": "our DFT code", "energy_above_hull_meV_per_atom": 24, "magnetic_order": "ferrimagnetic"}, "run_times": {"this_property": ["Our DFT code, r²SCAN single point with Bader charges (8 atoms, 768 k-points, spin-polarised): 74 s on 4 vCPUs (AMD EPYC)."]}}